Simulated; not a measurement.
{"material": "amorphous SiO₂/largely crystalline HfO₂ with an oxide layer of 50% Ta and 50% Y", "family": "dipole layers between amorphous silica and largely crystalline hafnia", "design": {"dopant": "Y", "codopant": "Ta", "share": 50}, "added_cations_1e14_per_cm2": {"Ta": 3.63, "Y": 3.63}, "method": "Learned potentials made this structure. NEP89 quenched the two films, and PET-MAD relaxed them, and then, with every mass set to 25 u, melted the middle of the stack at 5000 K, held it at 3200 K for 4.5 ps, cooled it to 1400 K in 9 ps and then to 100 K, and relaxed it. r²SCAN at 500 eV (PAW, Γ point, dipole correction) then relaxed it for up to 12 steps, towards 0.12 eV/Å. Atoms tagged 0 stayed where the potentials put them, and those tagged 2 moved as one body. The undoped stacks' and crystalline oxides' values were calculated beforehand in the DFT code, with the same PAW files. A threshold shift is the vacuum step of a blank, which is the same stack with a layer of HfO₂, less this stack's.", "check_against_measurements": "This method missed its check: for six elements, differences between mean shifts were 0.32 V off, where 0.25 was allowed and predicting no change gives 0.44. That supports a large change's direction, and not its size. The other quantities are unchecked. Measured with Y alone, in other stacks: −0.14 V for 0.1 nm of its oxide, and −0.22 V for 0.7 nm (Zheng et al., IEEE Transactions on Electron Devices, 2022).", "limits": "There is no silicon channel, gate metal or fixed charge, and the layer was put at the interface by hand. The potentials have no explicit long-range electrostatics. PET-MAD's energies favour large dipoles more than r²SCAN's do, so it probably exaggerates differences between layers. The slab's free faces can set its gap. The melt's height is fixed by an assumed volume for each oxide, which the added thickness mostly repeats.", "note": "This is one small glass. Its step scatters from glass to glass by 0.6 to 1.2 V, depending on the layer, so only the mean of many is a prediction. A state's shares are as the DFT code divides it among the atoms, and another division would give other shares.", "zero_of_the_shifts": "The blank only adds HfO₂ to HfO₂, which should shift nothing, yet its vacuum step lies 0.26 ± 0.05 V from that of the stack with no layer, for an unknown cause. So the zero of these shifts is unsure by about that much, and those from the blank were mostly more negative than the measured ones. This layer's mean shift is negative from the blank and positive from the stack with no layer, so the calculation doesn't show which way it moves a threshold.", "threshold_shift_of_all_cells_V": {"mean": -0.255, "standard_error": 0.076, "cells": 125, "mean_from_the_stack_with_no_layer": 0.014}, "r2SCAN": {"vacuum_step_hafnia_less_silica_eV": -0.799, "slab_gap_eV": 3.935, "highest_filled_state_shares": {"O": 0.95, "Si": 0.0, "Hf": 0.05, "Ta": 0.0, "Y": 0.0}, "lowest_empty_state_shares": {"O": 0.34, "Si": 0.03, "Hf": 0.01, "Ta": 0.61, "Y": 0.01}, "threshold_shift_V": -0.467, "largest_force_left_eV_per_angstrom": 0.12, "dopants": {"Ta": {"effective_coordination_number": 4.62, "oxygen_bond_angstrom": 1.905, "share_of_its_oxygens_on_Si": 0.32, "share_of_its_oxygens_on_Hf": 0.53}, "Y": {"effective_coordination_number": 5.15, "oxygen_bond_angstrom": 2.26, "share_of_its_oxygens_on_Si": 0.32, "share_of_its_oxygens_on_Hf": 0.58}}, "Si_O_Si_bridges": 43, "oxygens_on_one_Si": 10, "O_O_bonds": 0}, "structure_from_the_learned_potentials": {"cell_angstrom": [10.5, 10.5, 30.0], "elements": "O O Si O O O O O O Si Si O Si Si Si O O O Si O O O Si O O O Si Si O O Si O O O Si O Si O O Si O O O O O Si O Si O Si Si O O Si Si Si O O O O O Si O O O O Si Si O O O O Hf O O Hf Hf O O Hf O O O Hf O O O O O O O O O Hf O O O Hf Hf O O Hf O Hf O O Hf O Hf O Hf O O O Hf O Hf Hf O O O O O Hf Hf O Hf Hf Hf Hf O O O O O O Hf O O O O Hf O O Ta O O O O O Y O O O O O O Y O Ta Y Ta O O O O Y Ta", "tags": "011110111000001011111011111000010110111000100010011000110110111011010101211221211111222112112222112221111222212121111222221121121111112211222222111111111111111111111111", "positions_angstrom": [[4.499, 5.243, 8.316], [1.872, 2.584, 10.078], [5.492, 6.348, 12.351], [8.738, 7.114, 14.056], [3.268, 8.97, 14.984], [5.368, 9.921, 8.146], [5.442, 7.898, 12.79], [8.944, 0.436, 10.362], [0.268, 5.962, 10.213], [0.792, 3.009, 8.966], [7.914, 2.068, 6.692], [8.447, 5.785, 8.825], [2.76, 0.124, 5.952], [0.438, 2.083, 6.182], [9.247, 6.505, 10.087], [2.792, 8.955, 5.538], [1.589, 6.15, 12.579], [7.092, 9.323, 11.3], [1.692, 6.268, 10.991], [8.597, 6.119, 11.528], [9.123, 8.163, 10.033], [0.823, 3.657, 5.797], [6.207, 9.322, 12.672], [6.007, 1.24, 10.126], [9.513, 9.419, 12.388], [7.837, 2.698, 11.263], [1.543, 1.526, 11.273], [3.788, 9.513, 8.339], [1.086, 4.467, 8.248], [6.609, 2.054, 5.687], [2.963, 7.455, 6.369], [2.496, 9.28, 12.596], [4.731, 3.863, 6.062], [5.406, 3.814, 10.239], [4.509, 5.166, 9.925], [4.02, 1.155, 5.533], [1.974, 9.527, 14.126], [1.875, 7.825, 10.533], [5.068, 10.476, 12.73], [8.201, 5.135, 7.368], [9.337, 1.757, 5.939], [6.716, 5.608, 6.799], [7.335, 2.606, 15.069], [8.079, 3.522, 7.396], [2.84, 0.066, 7.571], [6.01, 0.874, 8.561], [5.408, 6.286, 10.73], [5.057, 2.26, 6.219], [9.622, 5.495, 6.598], [9.25, 1.978, 10.815], [6.227, 2.623, 10.947], [3.342, 8.028, 7.846], [1.396, 0.926, 5.491], [5.08, 5.308, 6.787], [2.347, 9.277, 10.967], [8.375, 5.846, 13.093], [7.493, 1.018, 7.883], [1.335, 0.024, 10.697], [0.639, 8.618, 14.453], [1.676, 6.366, 6.386], [2.958, 5.364, 10.399], [4.355, 1.414, 12.912], [9.811, 2.942, 9.643], [4.261, 6.503, 5.988], [3.607, 9.598, 9.974], [1.596, 0.52, 14.592], [0.707, 5.04, 6.735], [8.686, 9.442, 10.96], [0.707, 1.94, 7.764], [0.046, 1.926, 11.863], [5.08, 1.998, 7.832], [5.471, 2.507, 12.387], [9.043, 4.664, 22.97], [5.84, 4.743, 20.861], [8.958, 2.166, 17.131], [3.792, 2.077, 24.075], [7.292, 2.078, 24.077], [2.316, 1.963, 19.959], [5.541, 6.026, 24.45], [0.452, 0.942, 20.373], [2.002, 10.126, 20.874], [1.452, 2.807, 17.206], [9.385, 7.644, 20.458], [7.108, 1.252, 16.673], [0.288, 8.801, 22.694], [9.044, 3.222, 24.499], [3.791, 8.8, 22.69], [5.299, 1.949, 20.349], [0.286, 5.103, 18.651], [3.795, 6.078, 22.491], [9.907, 8.024, 17.521], [1.898, 9.456, 17.151], [7.286, 8.799, 22.692], [9.036, 9.913, 22.977], [7.289, 6.08, 22.491], [9.037, 0.778, 24.449], [1.795, 4.787, 20.797], [0.312, 6.154, 20.405], [5.539, 9.916, 22.98], [7.296, 3.55, 22.683], [2.041, 3.22, 24.493], [1.83, 3.685, 19.0], [7.305, 10.417, 18.606], [2.271, 2.445, 15.364], [1.604, 7.448, 19.373], [0.292, 6.081, 22.49], [5.544, 4.666, 22.968], [5.54, 0.781, 24.456], [0.288, 7.323, 24.08], [8.99, 10.427, 20.791], [3.79, 7.324, 24.08], [2.909, 4.203, 14.895], [9.036, 8.468, 24.504], [5.014, 5.636, 15.774], [7.156, 0.957, 20.409], [5.245, 7.031, 19.721], [7.157, 6.202, 20.286], [0.29, 2.077, 24.073], [2.039, 6.024, 24.446], [3.794, 3.548, 22.681], [2.04, 0.778, 24.446], [0.288, 0.829, 22.49], [7.697, 2.647, 19.642], [9.01, 8.999, 19.104], [7.286, 7.324, 24.081], [3.227, 1.163, 16.617], [9.034, 3.907, 18.621], [2.039, 9.912, 22.974], [5.697, 3.559, 19.219], [5.651, 8.793, 19.011], [5.967, 2.543, 17.459], [8.994, 5.019, 20.624], [10.432, 2.7, 19.59], [10.462, 10.457, 18.714], [3.797, 0.829, 22.492], [2.039, 8.467, 24.502], [3.722, 0.62, 20.372], [9.068, 4.681, 16.65], [7.287, 0.83, 22.493], [0.292, 3.55, 22.679], [5.537, 8.471, 24.509], [2.043, 4.664, 22.968], [9.04, 6.026, 24.448], [5.542, 3.224, 24.494], [9.068, 3.442, 15.321], [7.407, 7.82, 18.872], [7.295, 9.438, 13.859], [4.327, 5.492, 13.024], [3.819, 4.2, 18.643], [5.694, 10.444, 16.105], [2.782, 6.272, 14.36], [2.89, 1.573, 12.19], [2.244, 6.551, 16.615], [7.157, 4.983, 18.655], [9.057, 4.547, 13.749], [4.664, 8.246, 17.34], [5.6, 9.94, 20.802], [0.243, 0.721, 16.69], [0.166, 2.533, 15.018], [3.946, 9.971, 16.585], [4.287, 6.135, 17.615], [9.158, 8.965, 14.189], [4.159, 1.957, 14.4], [6.754, 5.558, 13.108], [9.075, 10.204, 15.636], [4.167, 10.272, 18.625], [5.273, 4.008, 14.514], [1.244, 7.795, 17.606]]}, "structure_after_r2SCAN": {"cell_angstrom": [10.5, 10.5, 30.0], "elements": "O O Si O O O O O O Si Si O Si Si Si O O O Si O O O Si O O O Si Si O O Si O O O Si O Si O O Si O O O O O Si O Si O Si Si O O Si Si Si O O O O O Si O O O O Si Si O O O O Hf O O Hf Hf O O Hf O O O Hf O O O O O O O O O Hf O O O Hf Hf O O Hf O Hf O O Hf O Hf O Hf O O O Hf O Hf Hf O O O O O Hf Hf O Hf Hf Hf Hf O O O O O O Hf O O O O Hf O O Ta O O O O O Y O O O O O O Y O Ta Y Ta O O O O Y Ta", "tags": "011110111000001011111011111000010110111000100010011000110110111011010101211221211111222112112222112221111222212121111222221121121111112211222222111111111111111111111111", "positions_angstrom": [[4.499, 5.243, 8.316], [1.852, 2.535, 10.074], [5.389, 6.244, 12.368], [8.551, 6.945, 14.034], [3.059, 8.652, 14.895], [5.368, 9.921, 8.146], [5.429, 7.783, 12.823], [8.879, 0.379, 10.363], [0.216, 5.892, 10.199], [0.792, 3.009, 8.966], [7.914, 2.068, 6.692], [8.447, 5.785, 8.825], [2.76, 0.124, 5.952], [0.438, 2.083, 6.182], [9.206, 6.451, 10.118], [2.792, 8.955, 5.538], [1.514, 6.119, 12.514], [7.028, 9.237, 11.266], [1.648, 6.217, 10.933], [8.539, 5.983, 11.53], [9.086, 8.101, 10.067], [0.823, 3.657, 5.797], [6.144, 9.22, 12.637], [5.97, 1.2, 10.125], [9.431, 9.332, 12.398], [7.789, 2.65, 11.25], [1.482, 1.441, 11.229], [3.788, 9.513, 8.339], [1.086, 4.467, 8.248], [6.609, 2.054, 5.687], [2.963, 7.455, 6.369], [2.39, 9.135, 12.504], [4.731, 3.863, 6.062], [5.361, 3.774, 10.258], [4.461, 5.119, 9.919], [4.02, 1.155, 5.533], [1.812, 9.28, 14.018], [1.849, 7.749, 10.401], [4.972, 10.335, 12.64], [8.201, 5.135, 7.368], [9.337, 1.757, 5.939], [6.716, 5.608, 6.799], [7.154, 2.25, 14.983], [8.079, 3.522, 7.396], [2.84, 0.066, 7.571], [6.01, 0.874, 8.561], [5.316, 6.244, 10.746], [5.057, 2.26, 6.219], [9.622, 5.495, 6.598], [9.206, 1.929, 10.789], [6.173, 2.572, 10.96], [3.342, 8.028, 7.846], [1.396, 0.926, 5.491], [5.08, 5.308, 6.787], [2.279, 9.202, 10.886], [8.243, 5.66, 13.077], [7.493, 1.018, 7.883], [1.268, -0.048, 10.616], [0.488, 8.364, 14.358], [1.676, 6.366, 6.386], [2.901, 5.284, 10.363], [4.272, 1.26, 12.874], [9.795, 2.899, 9.63], [4.261, 6.503, 5.988], [3.574, 9.578, 9.963], [1.408, 0.272, 14.451], [0.707, 5.04, 6.735], [8.628, 9.386, 10.97], [0.707, 1.94, 7.764], [-0.001, 1.85, 11.832], [5.08, 1.998, 7.832], [5.374, 2.392, 12.373], [8.772, 4.164, 22.901], [5.551, 4.258, 20.788], [8.753, 1.796, 17.057], [3.521, 1.577, 24.006], [7.021, 1.578, 24.008], [2.055, 1.459, 19.873], [5.27, 5.526, 24.382], [0.194, 0.436, 20.318], [1.744, 9.636, 20.804], [1.278, 2.459, 17.109], [9.177, 7.204, 20.377], [6.932, 0.839, 16.525], [0.017, 8.3, 22.625], [8.773, 2.721, 24.43], [3.52, 8.299, 22.622], [5.041, 1.466, 20.277], [0.031, 4.617, 18.615], [3.524, 5.578, 22.423], [9.618, 7.564, 17.428], [1.665, 9.056, 17.087], [7.015, 8.298, 22.624], [8.765, 9.412, 22.908], [7.018, 5.579, 22.423], [8.766, 0.278, 24.381], [1.539, 4.311, 20.739], [0.052, 5.692, 20.34], [5.268, 9.416, 22.911], [7.025, 3.049, 22.615], [1.77, 2.719, 24.424], [1.581, 3.212, 18.977], [7.061, 9.929, 18.538], [2.072, 2.156, 15.245], [1.367, 6.969, 19.278], [0.021, 5.58, 22.422], [5.273, 4.166, 22.9], [5.269, 0.281, 24.387], [0.017, 6.823, 24.011], [8.732, 9.944, 20.719], [3.519, 6.824, 24.011], [2.688, 3.902, 14.682], [8.764, 7.967, 24.436], [4.702, 5.298, 15.815], [6.892, 0.469, 20.334], [4.952, 6.567, 19.635], [6.866, 5.7, 20.227], [0.019, 1.576, 24.005], [1.768, 5.524, 24.378], [3.523, 3.048, 22.613], [1.769, 0.277, 24.378], [0.016, 0.329, 22.422], [7.454, 2.156, 19.599], [8.737, 8.529, 19.02], [7.015, 6.823, 24.012], [2.951, 0.745, 16.473], [8.775, 3.443, 18.571], [1.768, 9.411, 22.906], [5.435, 3.067, 19.14], [5.402, 8.326, 18.93], [5.789, 2.073, 17.389], [8.734, 4.55, 20.561], [10.199, 2.183, 19.472], [10.24, 9.953, 18.651], [3.526, 0.329, 22.424], [1.768, 7.967, 24.434], [3.464, 0.137, 20.316], [8.802, 4.312, 16.64], [7.016, 0.329, 22.425], [0.021, 3.049, 22.611], [5.266, 7.97, 24.44], [1.772, 4.163, 22.9], [8.769, 5.526, 24.38], [5.271, 2.723, 24.426], [8.855, 3.128, 15.268], [7.143, 7.326, 18.861], [7.211, 9.415, 13.832], [4.211, 5.399, 13.027], [3.566, 3.722, 18.587], [5.478, 10.029, 16.058], [2.593, 6.028, 14.354], [2.812, 1.446, 12.164], [1.935, 6.16, 16.547], [6.89, 4.496, 18.608], [8.87, 4.342, 13.755], [4.383, 7.811, 17.276], [5.328, 9.445, 20.728], [0.142, 0.434, 16.735], [-0.034, 2.266, 14.943], [3.727, 9.583, 16.537], [3.917, 5.723, 17.662], [9.032, 8.774, 14.168], [4.066, 1.726, 14.385], [6.628, 5.378, 13.06], [8.953, 9.913, 15.682], [3.934, 9.862, 18.545], [5.068, 3.801, 14.46], [0.961, 7.412, 17.539]]}, "run_times": ["melt and quench of 2 cells with the learned potential PET-MAD, 64 runs (168 atoms): 2,266 to 6,217 s each on 4 vCPUs (AMD EPYC, Intel Xeon).", "r²SCAN relaxation, 128 runs (168 atoms): 132 to 744 s each on 16 vCPUs (AMD EPYC, Intel Xeon).", "HSE06 single point, 4 runs (168 atoms): 416 to 631 s each on 16 vCPUs (AMD EPYC)."]}